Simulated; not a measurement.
{"formula": "BiMg2ScO6", "space_group": "R3", "property": "refractive index and optical absorption", "method": {"name": "r²SCAN by independent particles, moved to HSE06's gap, without excitons, local fields, phonons or spin–orbit coupling", "program": "dft", "known_error": "In our tests on 54 crystals with direct gaps over 1.2 eV, it missed the refractive index measured below the gap by 3% on average, while Abbe numbers were about a quarter too high, and absorption near the edge was often only half the measured."}, "notes": ["The onsets share the error of HSE06's gap. In our tests on 150 semiconductors to which it gave 1 to 4 eV, HSE06 missed the measured gap by 0.3 eV on average, and was up to about 1 eV too narrow in ionic ones.", "The remaining notes are on the crystal's structure and ground state.", "The gap in r²SCAN is typically 20 to 30% too narrow, by our tests."], "structure": {"cell": {"a": 5.294, "c": 14.24}, "sites": [["Bi", "3a", 0, 0, 0], ["Mg", "3a", 0, 0, 0.2075], ["Mg", "3a", 0, 0, 0.7069], ["Sc", "3a", 0, 0, 0.4955], ["O", "9b", 0.034, 0.6692, 0.7683], ["O", "9b", 0.0336, 0.3659, 0.2687]], "relaxed_in": "r²SCAN", "starting_structure": "a calculated one from the Alexandria database"}, "values": {"refractive_index_at_long_wavelengths": 2.03, "electronic_permittivity": 4.13, "refractive_index_at_589_nm": 2.1, "refractive_index_at_589_nm_by_polarisation": {"across c": 2.12, "along c": 2.07}, "birefringence_at_long_wavelengths": 0.049, "birefringence_at_589_nm": 0.052, "abbe_number": 18, "onset_of_direct_absorption_at_1_per_μm_eV": 3.64, "onset_above_band_gap_eV": 0.08, "onset_of_direct_absorption_at_10_per_μm_eV": 3.96, "direct_absorption_at_589_nm_per_μm": 0, "efficiency_of_an_ideal_solar_cell_0.5_μm_thick_by_direct_absorption_percent": 0.7}, "ground_state": {"method": "r²SCAN", "program": "dft", "energy_above_hull_meV_per_atom": 5, "magnetic_order": "none"}, "notes_on_the_results": {"notes": ["Every transition is moved up by 0.98 eV, which makes the least direct gap 3.64 eV, as in HSE06. The band gap in HSE06 is 3.56 eV, and without phonons nothing is absorbed between the two.", "The transition across r²SCAN's least direct gap, at Γ, is allowed: its Kane energy 2|p|²/m is 1.63 eV, as a mean over polarisations (2.4 across c and 0.00 along c). That is summed over the 2 transitions within about 0.03 eV of the lowest. Another strong transition lies only 0.06 eV higher, and isn't counted.", "The polarisations' onsets lie close together: their spread, from where one reaches 1 per μm to where all do, is 0.04 eV.", "Up to 11 eV, the mean ε₂, smoothed, has peaks of 3.8 at 4.2 eV, 4.0 at 4.7 eV, 6.2 at 7.6 eV and 4.8 at 9.6 eV."]}, "run_times": {"this_property": ["HSE06 single point with band energies (10 atoms, 98 k-points, bands at 4 k-points): 25 s on 16 vCPUs (AMD EPYC).", "r²SCAN single point with independent-particle optics, 2 runs (10 atoms, 162 k-points): 13 s (1 k-point for the optics, 21 empty bands) and 10 min (33 empty bands) on 4 vCPUs (AMD EPYC).", "Together these used 49 vCPU-minutes."]}}